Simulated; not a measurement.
{"formula": "Mo2O5", "space_group": "Pmmn", "property": "lattice thermal conductivity", "of": {"temperature_K": 600}, "method": {"name": "the phonons' Boltzmann equation with three-phonon, four-phonon and isotope scattering but none by spins, and wave-like tunnelling between branches, on forces from r²SCAN+U+rVV10", "program": "The DFT code, phono3py 4.13 and FourPhonon 1.3, with our own scripts for the force constants", "known_error": "In our test of r²SCAN near 300 K on 44 crystals that are bonded in three dimensions, it lay typically 13% above single crystals' measured values and 50% above polycrystals', and one in ten was off by a factor of 2. None of those was a metal or a magnet, or held hydrogen."}, "notes": ["The conductivity is a mean over directions, for the perfect lattice as it is at 0 K, whether or not that survives to this temperature.", "The force constants were fitted to the forces in 100 randomly displaced supercells, with Born charges found by perturbation theory with PBEsol+U, on the crystal as relaxed in that, with a U of 4.38 eV on Mo.", "The forces are those of the antiferromagnetic state that was calculated, at 0 K. Heat that the spins carry is left out, and so is their scattering of phonons. That scattering would lower the lattice's part, above all where the spins are disordered. In our test at 300 K, MnF₂, MnO and MnTe, and NiO and Fe₂O₃ with a U, came out at 0.7 to 1.4 times their measured conductivities, but Cr₂O₃ at 3.4 times.", "The strongest bonds set the cubic forces' share, which says little of a loosely held atom.", "The carriers' medians are weighted by the heat that each mode carries, and that of the free path needn't be the product of the other two. These medians follow whichever modes still carry the heat, so more scattering can raise them.", "Branches are counted from the lowest at each wavevector.", "The phonons' mesh has 429 wavevectors, and a listed mode's share of the heat is that of all its equivalent wavevectors together. The modes nearest Γ also stand for the longer waves that the mesh misses, so their shares, and those of the lowest frequencies, depend on the mesh.", "Tunnelling between branches is in the conductivity, and is left out of the shares of the heat and of the medians.", "An element's sites are numbered in the order in which the structure lists them.", "The heat capacity and the diffusivity too are the vibrations' alone.", "Wavevectors q are in the reciprocal axes of the conventional cell.", "The remaining notes are on the crystal's structure and ground state.", "r²SCAN+U+rVV10 can choose the wrong magnetic order, or give one to a crystal that really has none.", "A U can give moments to a compound with one d electron that really has none, as it does the metal SrVO₃, and VO₂, whose ions really pair."], "caution": "The crystal's structure or ground state is in some doubt; see the notes after the results.", "structure": {"origin_choice": 2, "cell": {"a": 3.867, "b": 12.201, "c": 4.031}, "sites": [["Mo", "4e", 0.25, 0.0984, 0.1066], ["O", "2a", 0.25, 0.25, 1.018], ["O", "4e", 0.25, 0.0972, 0.5287], ["O", "4e", 0.25, 0.5677, 0.9937]], "relaxed_in": "r²SCAN+U+rVV10 (U = 2.7 eV on Mo)", "starting_structure": "a calculated one from the Materials Project"}, "values": {"conductivity_W_per_m_K": 5.4, "conductivity_by_axis_W_per_m_K": {"a": 6.8, "b": 4.6, "c": 4.8}, "isotopically_pure_conductivity_W_per_m_K": 5.4, "conductivity_in_100_nm_grains_W_per_m_K": 4.3, "conductivity_by_axis_within_one_100_nm_grain_W_per_m_K": {"a": 5.2, "b": 3.6, "c": 3.9}, "frequency_below_which_heat_is_carried_in_100_nm_grains_cm-1": {"50%": 107, "90%": 660}, "percent_of_heat_by_the_lowest_three_branches_in_100_nm_grains": 40, "lattice_thermal_diffusivity_mm2_per_s": 1.9, "isochoric_heat_capacity_MJ_per_m3_K": 2.77, "heat_carriers": {"median_free_path_nm": 11, "median_speed_km_per_s": 3.1, "median_lifetime_ps": 3.8, "percent_of_heat_capacity_that_carries_half_the_heat": 1.9}, "frequency_below_which_heat_is_carried_cm-1": {"50%": 85, "90%": 608}, "percent_of_heat_by_frequency_cm-1": {"0 to 100": 57, "100 to 200": 21, "200 to 300": 4, "300 to 400": 3, "400 to 500": 2, "500 to 600": 3, "600 to 700": 3, "700 to 800": 0, "800 to 900": 1, "900 to 1000": 6}, "percent_of_heat_by_branch": {"1": 20, "2": 19, "3": 10, "4": 7, "5": 11, "6": 3, "7 to 42": 30}, "modes_that_carry_the_most_heat": [{"branch": 2, "at": "q = (1/13, 0, 0)", "equivalent_wavevectors": 2, "frequency_cm-1": 20, "speed_km_per_s": 3.0, "lifetime_ps": 97, "percent_of_heat": 2.6}, {"branch": 2, "at": "q = (1/13, 1/3, 1/11)", "equivalent_wavevectors": 8, "frequency_cm-1": 51, "speed_km_per_s": 4.0, "lifetime_ps": 11, "percent_of_heat": 2.2}, {"branch": 3, "at": "q = (1/13, 0, 0)", "equivalent_wavevectors": 2, "frequency_cm-1": 50, "speed_km_per_s": 7.1, "lifetime_ps": 15, "percent_of_heat": 2.2}, {"branch": 5, "at": "q = (0, 1/3, 0)", "equivalent_wavevectors": 2, "frequency_cm-1": 68, "speed_km_per_s": 6.0, "lifetime_ps": 12, "percent_of_heat": 2.0}, {"branch": 1, "at": "q = (0, 0, 1/11)", "equivalent_wavevectors": 2, "frequency_cm-1": 23, "speed_km_per_s": 2.9, "lifetime_ps": 68, "percent_of_heat": 2.0}, {"branch": 2, "at": "q = (1/13, 1/3, 0)", "equivalent_wavevectors": 4, "frequency_cm-1": 45, "speed_km_per_s": 4.5, "lifetime_ps": 13, "percent_of_heat": 1.9}, {"branch": 1, "at": "q = (0, 1/3, 1/11)", "equivalent_wavevectors": 4, "frequency_cm-1": 32, "speed_km_per_s": 2.8, "lifetime_ps": 34, "percent_of_heat": 1.9}, {"branch": 1, "at": "q = (1/13, 0, 0)", "equivalent_wavevectors": 2, "frequency_cm-1": 16, "speed_km_per_s": 2.7, "lifetime_ps": 78, "percent_of_heat": 1.7}], "heat_capacity_weighted_anharmonic_linewidth_percent_of_frequency": 2.8, "cubic_forces_at_classical_thermal_displacements_percent_of_harmonic": 21, "four_phonon_percent_of_heat_carrying_phonons_scattering": 15, "tunnelling_percent_of_conductivity": 7}, "ground_state": {"method": "r²SCAN+U+rVV10", "program": "dft", "energy_above_hull_meV_per_atom": 63, "magnetic_order": "antiferromagnetic"}, "notes_on_the_results": {"notes": ["The conductivity would be 23% higher without four-phonon scattering, and 1% lower in the relaxation-time approximation.", "Our own correction for the longest sound waves, which phono3py's mesh samples poorly, gives 11% of the conductivity.", "The grains' walls are taken to scatter every phonon. The conductivity in grains includes 0.35 W/(m K) of tunnelling, which was calculated again with the walls' scattering added to the modes' widths. The values by axis within one grain include tunnelling.", "Tunnelling isn't calculated again for the mean values without four-phonon scattering and with one isotope of each element, but is held at 0.35 W/(m K).", "By the fitted force constants, the lowest optical mode at Γ is 44 cm⁻¹, moving the atoms mostly along a, with 69% of its kinetic energy on Mo and 31% on O (18% on O2 and 13% on O3); and the lowest mode of the waves that double the cell, at q = (0, 1/2, 0), is 30 cm⁻¹, moving the atoms mostly along a, with 70% of its kinetic energy on Mo and 30% on O (15% on O2 and 12% on O3). Under 40 cm⁻¹ the fit can be off by tens of cm⁻¹, and can hide a weak instability. A mode can be low because its atoms are heavy, so these shares needn't show which atom is held most loosely.", "A separate calculation of its harmonic spectrum, by frozen waves, found no imaginary mode at its own wavevectors.", "The remaining notes are on the crystal's structure and ground state.", "The crystal's strongest bonds, judged by their lengths, formed layers before its relaxation, and now form a three-dimensional network.", "A U works against bonds between atoms of Mo or W, and favours moments in their place. In this crystal, atoms of Mo or W have moments, and their polyhedra share edges or faces. Not all such neighbours really bond. But if these do, their moments, their couplings and the gap may be false, and a form with shorter bonds may be more stable. An oxide may also seem much more stable than it is: of 36 with such moments, the U lowered the energy above the hull in 28, and by over 100 meV per atom in 11.", "The gap in r²SCAN+U+rVV10 may be too narrow, but a U on Mo or W can also open a gap in a crystal that is really a metal."]}, "run_times": {"this_property": ["Drawing of randomly displaced supercells: 2 s on 4 vCPUs (AMD EPYC).", "r²SCAN+U+rVV10 single point, 104 runs (spin-polarised): from 16 s (56 atoms, 2×2×2 k-mesh) to 71 s (70 atoms, 18 k-points) on 16 vCPUs (AMD EPYC), summing to 60 min.", "PBEsol+U single point, 4 runs (14 atoms, spin-polarised): from 8 s to 11 s (both of those: 50 k-points) on 4 vCPUs (AMD EPYC), summing to 36 s.", "PBEsol+U single point (14 atoms, 196 k-points, spin-polarised): 11 s on 16 vCPUs (AMD EPYC).", "PBEsol+U search for the lowest filling of the orbitals, 2 runs (14 atoms, 12 k-points, spin-polarised, light settings): 5 to 13 s each on 4 vCPUs (AMD EPYC).", "PBEsol+U relaxation (14 atoms, 50 k-points, spin-polarised, 7 steps): 10 s on 16 vCPUs (AMD EPYC).", "PBEsol+U single point with band energies, 3 runs (14 atoms, 196 k-points, spin-polarised): from 10 s (bands at 23 k-points) to 17 s (bands at 108 k-points) on 16 vCPUs (AMD EPYC), summing to 39 s.", "PBEsol+U DFPT permittivity and Born charges with their ground state (14 atoms, 120 k-points, further k-points of its own for the field's response, spin-polarised): 52 s on 16 vCPUs (AMD EPYC).", "phono3py and FourPhonon, phonon Boltzmann transport with three-phonon scattering and randomly sampled four-phonon processes, after a fit of force constants to given forces (14 atoms, 429 three-phonon q-points): 4.3 min on 16 vCPUs (AMD EPYC).", "Together these used 18 vCPU-hours."]}}